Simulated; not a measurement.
{"formula": "TlSbSe2", "space_group": "P2_1/m", "property": "refractive index and optical absorption", "method": {"name": "r²SCAN+rVV10 by independent particles, moved to HSE06's gap, without excitons, local fields, phonons or spin–orbit coupling", "program": "dft", "known_error": "In our tests on 54 crystals with direct gaps over 1.2 eV, it missed the refractive index measured below the gap by 3% on average, while Abbe numbers were about a quarter too high, and absorption near the edge was often only half the measured."}, "notes": ["If p, d or f levels of Tl and Sb form a band edge, spin–orbit coupling mixes them, which can shrink the spread between polarisations.", "Coordinates of k are in the reciprocal axes of the conventional cell.", "The remaining notes are on the crystal's structure and ground state.", "Without spin–orbit coupling, a narrow gap in r²SCAN+rVV10 of a compound of Sb, Te, Hg or Tl can be too wide as well as too narrow."], "caution": "Some of these results are doubtful; see the notes after them.", "structure": {"cell": {"a": 9.125, "b": 4.1, "c": 12.734, "beta": 109.8}, "sites": [["Tl", "2e", 0.0551, 0.25, 0.3558], ["Tl", "2e", 0.6862, 0.25, 0.1416], ["Sb", "2e", 0.1876, 0.25, 0.1106], ["Sb", "2e", 0.5818, 0.25, 0.3894], ["Se", "2e", 0.0603, 0.25, 0.8954], ["Se", "2e", 0.2073, 0.25, 0.6067], ["Se", "2e", 0.6065, 0.25, 0.8852], ["Se", "2e", 0.6541, 0.25, 0.6049]], "relaxed_in": "r²SCAN+rVV10", "starting_structure": "a measured one from the Crystallography Open Database"}, "values": {"refractive_index_at_long_wavelengths": 3.96, "electronic_permittivity": 15.6, "refractive_index_at_589_nm": 5.05, "refractive_index_at_589_nm_by_polarisation": {"nearly perpendicular to the ab plane": 4.19, "at 6° from a": 5.23, "along b": 5.62}, "birefringence_at_long_wavelengths": 0.781, "birefringence_at_589_nm": 1.431, "abbe_number": null, "onset_of_direct_absorption_at_1_per_μm_eV": 1.06, "onset_above_band_gap_eV": 0.08, "onset_of_direct_absorption_at_10_per_μm_eV": 1.68, "direct_absorption_at_589_nm_per_μm": 24, "efficiency_of_an_ideal_solar_cell_0.5_μm_thick_by_direct_absorption_percent": 28.1}, "ground_state": {"method": "r²SCAN+rVV10", "program": "dft", "energy_above_hull_meV_per_atom": 0, "magnetic_order": "none"}, "notes_on_the_results": {"notes": ["Every transition is moved up by 0.17 eV, which makes the least direct gap 1.01 eV, as in HSE06. The band gap in HSE06 is 0.98 eV, and without phonons nothing is absorbed between the two.", "The transition across r²SCAN+rVV10's least direct gap, at a point near k = (0.27, 0, 0.35), is allowed: its Kane energy 2|p|²/m is 2.19 eV, as a mean over polarisations.", "Some polarisation reaches 1 per μm at 1.01 eV, and at 1.45 eV all of them do, a spread of 0.43 eV. The first polarisation lies at 11° from a and the last along b, 90° apart.", "Up to 8 eV, the mean ε₂, smoothed, has a peak of 29 at 2.8 eV.", "Light of 589 nm lies above the direct gap, so the index there is the real part of a complex one, which we haven't tested and which can change fast with the wavelength. The mean index rises by 0.2068 from 656 to 486 nm, for an Abbe number of 19.6, which doesn't count, since the crystal absorbs at or near those wavelengths.", "Sunlight (AM1.5G) offers 49.4 mA/cm² above the band gap of 0.98 eV, of which a film 500 nm thick on a mirror, with no reflection at its front, absorbs 44.4. With only the radiative loss of a perfect absorber with that gap, a film's efficiency would be 28.1%.", "Spin–orbit coupling, which is left out, narrows the least direct gap by 0.12 eV, and may move the onsets by as much.", "The onsets share the error of HSE06's gap. In our tests on 27 semiconductors to which it gave under 1 eV, HSE06 missed the measured gap by 0.2 eV on average.", "The remaining notes are on the crystal's structure and ground state.", "The crystal's relaxation began in space group P2_1 with 16 atoms in the primitive cell, and ended within 0.03 Å of the higher symmetry of space group P2_1/m."]}, "run_times": {"this_property": ["HSE06 single point with band energies (16 atoms, 48 k-points, bands at 10 k-points): 90 s on 32 vCPUs (AMD EPYC).", "r²SCAN+rVV10 single point with independent-particle optics (16 atoms, 48 k-points, 80 empty bands): 45 min on 4 vCPUs (AMD EPYC).", "r²SCAN+rVV10 single point with independent-particle optics (16 atoms, 48 k-points, 1 k-point for the optics, 25 empty bands): 31 s on 16 vCPUs (AMD EPYC).", "Together these used 3.9 vCPU-hours."]}}